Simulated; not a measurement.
{"formula": "HfZrCo2Ir2Zn2", "space_group": "P-4m2", "property": "relaxed structure and formation energy", "method": {"name": "r²SCAN", "program": "dft", "known_error": "On magnetic metals in our tests, it missed measured formation enthalpies by 0.08 eV per atom and volumes by 2% on average. Its competing phases and elements may have used any of our builds. Put on one zero, their energies agreed within 0.13 meV per atom in nine of ten, but about one magnetic run in fifty ended in another state."}, "notes": ["A learned potential took the relaxation's first steps, and DFT finished it. No distortion of lower symmetry was looked for, except any that an order of spins or orbitals brings, so the crystal may be unstable against one.", "The values with spin–orbit coupling rest on a further run, with no atom moved and the spins started along c. All the others leave it out.", "The hull is built from a list of measured and predicted phases of these elements, in the same method. Most of those were relaxed by a learned potential and then loosely by DFT, which in a few left the potential's cell as it was.", "In our tests the cohesive energies of 22 transition metals missed by 0.4 eV per atom on average, and a compound carries its elements' errors in proportion.", "The states at the Fermi level are averaged over about 0.1 eV.", "A label such as Zn1 counts that element's sites, in the structure's order.", "Our list of phases has no other structure of this formula, so none was compared.", "r²SCAN puts the magnetic metals Cr, Fe and Co too low in energy beside many of their compounds, so one that has been made can seem unstable, most of all where that element is among its competing phases. In our tests, the formation energies of CoSb, Co₂P, Zr₂Co, HfCo₂, FeGe, FeSi and Cr₃Si lay about 0.1 to 0.2 eV per atom above measured ones, but those of Pt's alloys with Cr or Fe (CrPt₃, FePt, FePt₃ and Fe₃Pt) lay about as far below.", "r²SCAN can give a metal moments that are too large, or that the real one lacks, and can choose the wrong order."], "values": {"formation_energy_eV_per_atom": -0.509, "energy_above_hull_meV_per_atom": 104, "cohesive_energy_eV_per_atom": 5.35, "band_gap_eV": 0.0, "states_at_fermi_level_per_eV_per_atom": 0.34, "unenhanced_sommerfeld_coefficient_mJ_per_K2_per_mol_of_atoms": 0.8, "density_g_per_cm3": 12.64, "volume_Å3_per_atom": 14.82, "magnetic_order": "antiferromagnetic", "kind_of_order_is_decided_in_this_method": true, "net_moment_μB_per_formula_unit": 0.0, "formation_energy_with_spin_orbit_eV_per_atom": -0.505, "band_gap_with_spin_orbit_eV": 0.0, "states_at_fermi_level_with_spin_orbit_per_eV_per_atom": 0.33, "dimensions_of_bonding": 3, "is_polar": false, "nearest_neighbours_Å": {"Co–Zn": 2.67, "Hf–Co": 2.67, "Hf–Ir": 2.67, "Ir–Zn": 2.67, "Zr–Co": 2.69}, "neighbours": {"Hf": "4 Ir at 2.67 Å, 4 Co at 2.67 Å and 6 Zn (2 at 3.06 and 4 at 3.11 Å)", "Zr": "4 Co at 2.69 Å, 4 Ir at 2.69 Å and 6 Zn (2 at 3.06 and 4 at 3.11 Å)", "Co": "2 Hf at 2.67 Å, 4 Zn (2 at 2.67 and 2 at 2.69 Å), 2 Zr at 2.69 Å and 6 Ir (1 at 3.04, 1 at 3.08 and 4 at 3.11 Å)", "Ir": "2 Hf at 2.67 Å, 4 Zn (2 at 2.67 and 2 at 2.69 Å), 2 Zr at 2.69 Å and 6 Co (1 at 3.04, 1 at 3.08 and 4 at 3.11 Å)", "Zn1": "4 Ir at 2.67 Å, 4 Co at 2.67 Å, 2 Zr at 3.06 Å and 4 Hf at 3.11 Å", "Zn2": "4 Co at 2.69 Å, 4 Ir at 2.69 Å, 2 Hf at 3.06 Å and 4 Zr at 3.11 Å"}, "lowest_mixture_of_other_formulas": [{"formula": "HfIrZn", "space_group": "Cmcm", "share_of_atoms": 0.375, "formation_energy_eV_per_atom": -0.824, "structure_is_from": "OQMD"}, {"formula": "ZrIrZn", "space_group": "Cmcm", "share_of_atoms": 0.375, "formation_energy_eV_per_atom": -0.81, "structure_is_from": "Alexandria"}, {"formula": "Co", "share_of_atoms": 0.25}], "energy_above_that_mixture_meV_per_atom": 104}, "structure": {"cell": {"a": 4.402, "c": 6.12}, "sites": [["Hf", "1a", 0, 0, 0], ["Zr", "1c", 0.5, 0.5, 0.5], ["Co", "2g", 0, 0.5, 0.2481], ["Ir", "2g", 0, 0.5, 0.7521], ["Zn", "1b", 0.5, 0.5, 0], ["Zn", "1d", 0, 0, 0.5]], "relaxed_in": "r²SCAN", "before_relaxation": {"source": "a calculated one from the Open Quantum Materials Database", "space_group": "P-4m2", "cell": {"a": 4.381, "c": 6.2}, "sites": [["Hf", "1a", 0, 0, 0], ["Zr", "1c", 0.5, 0.5, 0.5], ["Co", "2g", 0, 0.5, 0.248], ["Ir", "2g", 0, 0.5, 0.7532], ["Zn", "1b", 0.5, 0.5, 0], ["Zn", "1d", 0, 0, 0.5]]}}, "notes_on_the_results": {"notes": ["The formation energy is relative to hcp Hf, ω-Zr (lower in r²SCAN than its usual form), ferromagnetic fcc Co (lower in r²SCAN than its usual form), fcc Ir and hcp Zn."]}, "run_times": {"relaxation_and_ground_state": ["The learned potential PET-OMat, first guess at the structure, which DFT may not use (8 atoms): 7 s on 4 vCPUs (Intel Xeon).", "r²SCAN single point, 7 runs: from 16 s (8 atoms, 256 k-points, light settings) to 88 s (8 atoms, 720 k-points, spin-polarised) on 4 vCPUs (Intel Xeon), summing to 5.2 min.", "r²SCAN single point, 9 runs (spin-polarised): from 15 s (16 atoms, 128 k-points, light settings) to 96 s (32 atoms, 180 k-points) on 16 vCPUs, summing to 7.1 min.", "r²SCAN relaxation, 7 runs (spin-polarised): from 14 s (8 atoms, 360 k-points, 5 steps) to 2.1 min (32 atoms, 72 k-points, 7 steps) on 16 vCPUs, summing to 7.5 min.", "r²SCAN single point with band energies (16 atoms, 400 k-points, bands at 172 k-points, spin-polarised): 74 s on 16 vCPUs (AMD EPYC).", "r²SCAN single point with density of states (16 atoms, 75 k-points, 600-point k-mesh for the density of states, spin-polarised): 23 s on 16 vCPUs (AMD EPYC).", "r²SCAN+SOC single point with density of states (16 atoms, 75 k-points, 600-point k-mesh for the density of states): 62 s on 16 vCPUs (AMD EPYC).", "Together these used 4.9 vCPU-hours."]}}